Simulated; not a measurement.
{"formula": "Zr5Ga", "space_group": "Cmmm", "property": "plasma frequency and Fermi velocity", "method": {"name": "r²SCAN", "program": "The DFT code and BoltzTraP2 26.3.1", "known_error": "In our tests on 28 metals, its plasma frequencies missed the measured ones by 13% in the median and were mostly too high, most of all in the magnets Fe and FeSn, at 1.7 and 2.6 times the measured."}, "notes": ["BoltzTraP2 interpolated the bands from 688 irreducible k-points. The sums over the Fermi surface are at 300 K, without spin–orbit coupling. The plasma frequency is Drude's, unscreened. All electrons are taken to have one mean free path λ, which isn't calculated. Correlations that make electrons heavier are left out."], "structure": {"cell": {"a": 4.389, "b": 13.462, "c": 4.371}, "sites": [["Zr", "2a", 0, 0, 0], ["Zr", "4i", 0, 0.3379, 0], ["Zr", "4j", 0, 0.1613, 0.5], ["Ga", "2c", 0.5, 0, 0.5]], "relaxed_in": "r²SCAN", "starting_structure": "a calculated one from the Alexandria database"}, "values": {"plasma_frequency_eV": 3.17, "rms_fermi_velocity_1e5_m_per_s": 2.71, "resistivity_times_mean_free_path_1e-16_ohm_m2": 14.2, "lowest_plasma_frequency_eV": 3.13, "highest_plasma_frequency_eV": 3.19, "resistivity_times_mean_free_path_along_best_axis_1e-16_ohm_m2": 12.9, "resistivity_times_mean_free_path_along_worst_axis_1e-16_ohm_m2": 16.0}, "ground_state": {"method": "r²SCAN", "program": "dft", "energy_above_hull_meV_per_atom": 70, "magnetic_order": "none"}, "notes_on_the_results": {"notes": ["The plasma frequency is 3.19 eV along c, 3.19 along a and 3.13 along b, with a root mean square of 3.17. On their own k-mesh, these sums have 1.13 states per eV and atom at the Fermi level.", "The resistivity times λ is 12.9 × 10⁻¹⁶ Ω m² along c, 14.1 along a and 16.0 along b, with a harmonic mean of 14.2."]}, "run_times": {"this_property": ["r²SCAN single point with band energies (6 atoms, 324 k-points, bands at 116 k-points): 15 s on 4 vCPUs (AMD EPYC).", "r²SCAN single point with band energies, 4 runs (6 atoms, 324 k-points): from 6 s to 8 s (both of those: bands at 320 k-points) on 16 vCPUs, summing to 27 s.", "BoltzTraP2, band interpolation and Boltzmann transport, 3 runs (6 atoms): from 4 s (6 bands, 116 irreducible k-points) to 6 s (7 bands, 688 irreducible k-points) on 4 vCPUs (AMD EPYC), summing to 14 s.", "Together these used 9.1 vCPU-minutes."]}}